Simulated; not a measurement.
{"formula": "Zr4GaC2S", "space_group": "P-6m2", "property": "electric field gradients and quadrupole couplings", "method": {"name": "r²SCAN", "program": "dft", "known_error": "In our tests on 74 crystals, 83 quadrupole couplings of various elements lay typically 10% from the measured ones, and within 25% four times in five, though small ones can be far off."}, "notes": ["The gradients are for atoms at rest. Vzz is the tensor's principal value of largest size. A coupling is the size of eQVzz/h, for the isotope's tabulated quadrupole moment Q (Stone, IAEA, INDC(NDS)-0833, 2021). A site's number counts its element's sites in the structure's order.", "At Zr1, Zr2, C and S, a coarser mesh of k-points may change the gradient by up to a quarter, or by 0.04 × 10²¹ V/m² where it is small."], "structure": {"cell": {"a": 3.382, "c": 13.14}, "sites": [["Zr", "2g", 0, 0, 0.3604], ["Zr", "2h", "1/3", "2/3", 0.1711], ["Ga", "1a", 0, 0, 0], ["C", "2i", "2/3", "1/3", 0.2656], ["S", "1d", "1/3", "2/3", 0.5]], "relaxed_in": "r²SCAN", "starting_structure": "a calculated one from the Open Quantum Materials Database"}, "values": {"sites": {"Zr1": {"Vzz_1e21_V_per_m2": 0.3, "asymmetry": 0.0, "isotope": "91Zr", "quadrupole_coupling_size_MHz": 1.29, "highest_NQR_line_MHz": 0.387}, "Zr2": {"Vzz_1e21_V_per_m2": 3.11, "asymmetry": 0.0, "isotope": "91Zr", "quadrupole_coupling_size_MHz": 13.2, "highest_NQR_line_MHz": 3.97}, "Ga": {"Vzz_1e21_V_per_m2": -17.4, "asymmetry": 0.0, "Vzz_axis": "along c", "isotope": "69Ga", "quadrupole_coupling_size_MHz": 72.0, "highest_NQR_line_MHz": 36.0}, "C": {"Vzz_1e21_V_per_m2": 0.29, "asymmetry": 0.0}, "S": {"Vzz_1e21_V_per_m2": 2.87, "asymmetry": 0.0, "isotope": "33S", "quadrupole_coupling_size_MHz": 4.82, "highest_NQR_line_MHz": 2.41}}}, "ground_state": {"method": "r²SCAN", "program": "dft", "energy_above_hull_meV_per_atom": 21, "magnetic_order": "none"}, "notes_on_the_results": {"notes": ["By Löwdin's projections, Ga's p orbital along the axis of Vzz holds 1.07 electrons, and the two across it 0.62 each on average. These counts move charge from anions to cations, so they compare only between sites with like neighbours, and to about 0.03 electron. In our tests such counts followed large changes of a gradient, but not always those of about 10%."]}, "run_times": {"this_property": ["r²SCAN single point with electric field gradients (8 atoms, 4,032 k-points): 16 s on 16 vCPUs (AMD EPYC).", "r²SCAN single point with electric field gradients (8 atoms, 1,805 k-points): 22 s on 4 vCPUs (AMD EPYC).", "r²SCAN single point (8 atoms, 900 k-points): 23 s on 4 vCPUs (AMD EPYC).", "Together these used 7.3 vCPU-minutes."]}}